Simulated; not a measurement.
{"formula": "EuBi2O4I", "space_group": "P4/mmm", "property": "Mössbauer parameters", "of": {"nucleus": "151Eu"}, "method": {"name": "r²SCAN", "program": "dft", "known_error": "In our tests its isomer shifts missed 26 measured ones by 1.3 mm/s on average, of a range of 14."}, "notes": ["The parameters are for atoms at rest. Velocities are for the γ ray of 21.54 keV. The coupling is eQVzz, for the ground level's tabulated quadrupole moment Q of +903 mb (Stone, IAEA, INDC(NDS)-0833, 2021).", "The isomer shift is against EuF₃, from the density at the nucleus by a straight line that is fitted to the measured shifts of 26 sites. It spreads the shifts of Eu(II) about half as widely again as they are measured. For Eu(III) it has held only in oxides and a fluoride. Beside Cl and Br, r²SCAN left that ion partly divalent, and its shift 4 mm/s too low. We haven't compared this nucleus's calculated couplings with measured ones.", "Spin–orbit coupling is left out, which can move the gradients at and beside Eu, Bi and I. In our tests it moved some heavy elements' by next to nothing, and Bi's in Bi₂Se₃ by over half.", "The gradients are those of the magnetic state, whose order, uneven filling of the orbitals or slight distortion can give a site a gradient or an asymmetry that the structure's symmetry forbids.", "The line was fitted to shifts from −13.6 to +0.8 mm/s, so one outside that range may be further off.", "The remaining notes are on the crystal's structure and ground state.", "r²SCAN puts Eu's filled 4f levels too high, which narrows the gap of a compound of divalent Eu or closes it, and its volume can be 5% too small. It also binds trivalent Eu too weakly, by about 0.6 eV for each Eu atom beyond its usual error, in our test against measurement.", "Beside the open 4f shell of trivalent Ce, Eu or Yb, the gap in r²SCAN usually opens at the 4f levels, and was 4 to 8 times too narrow in our tests on five oxides.", "With spin–orbit coupling a gap in r²SCAN is usually too narrow, so it needn't be nearer the real one than the gap without.", "r²SCAN can choose the wrong magnetic order, or give one to a crystal that really has none."], "caution": "The crystal's structure or ground state is in some doubt; see the notes after the results.", "structure": {"cell": {"a": 3.944, "c": 9.708}, "sites": [["Eu", "1a", 0, 0, 0], ["Bi", "2h", 0.5, 0.5, 0.2568], ["O", "4i", 0, 0.5, 0.1462], ["I", "1b", 0, 0, 0.5]], "relaxed_in": "r²SCAN", "starting_structure": "a measured one from the Crystallography Open Database"}, "values": {"sites": {"Eu": {"isomer_shift_mm_per_s": 1.3, "quadrupole_coupling_mm_per_s": null}}}, "ground_state": {"method": "r²SCAN", "program": "dft", "energy_above_hull_meV_per_atom": 0, "magnetic_order": "antiferromagnetic"}, "notes_on_the_results": {"notes": ["At Eu the calculation gives a quadrupole coupling eQVzz of −6.77 mm/s, from Vzz = −5.38 along c and η = 0.04, with Vzz in 10²¹ V/m².", "No quadrupole coupling is given as a value, since the f shell isn't half full, and this calculation can't be relied on for which of its orbitals are filled.", "No hyperfine field is given, since in our tests at Eu and Gd its contact part was 3 to 8 times the whole measured field.", "The remaining notes are on the crystal's structure and ground state.", "Its Eu has a moment of about 6 μB, which marks it as trivalent, or nearly so. The real trivalent ion has no moment in its ground state, since its orbital moment, which is left out here, cancels its spin. r²SCAN also puts its one empty majority-spin 4f level at or just above the Fermi level, which closes any real gap or makes it far too narrow."]}, "run_times": {"this_property": ["r²SCAN single point with electric field gradients (16 atoms, 128 k-points, spin-polarised): 22 s on 16 vCPUs (Intel Xeon)."]}}